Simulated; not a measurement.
{"formula": "Li4CoSiO6", "space_group": "C2", "property": "relaxed structure and formation energy", "method": {"name": "r²SCAN+U (U = 2.3 eV on Co)", "program": "dft", "known_error": "On oxides and halides with a U in our tests, it missed measured formation enthalpies by 0.03 eV per atom and volumes by 1% on average. Its competing phases and elements may have used any of our builds. Put on one zero, their energies agreed within 0.13 meV per atom in nine of ten, but about one magnetic run in fifty ended in another state."}, "notes": ["A learned potential took the relaxation's first steps, and DFT finished it. No distortion of lower symmetry was looked for, except any that an order of spins or orbitals brings, so the crystal may be unstable against one.", "The hull is built from a list of measured and predicted phases of these elements, in the same method. Most of those were relaxed by a learned potential and then loosely by DFT, which in a few left the potential's cell as it was.", "The energies of the metals with a U, and of O₂, F₂ and Cl₂, each have a shift that is fitted to measured formation enthalpies.", "A label such as Li1 counts that element's sites, in the structure's order.", "The formation energy is relative to bcc Li, Co's fitted energy, diamond Si and O₂'s fitted energy.", "Our list of phases has no other structure of this formula, so none was compared.", "In our tests on oxides, the gap in r²SCAN with a U missed measured ones by 0.5 eV on average, and was about as often too wide as too narrow.", "r²SCAN+U can choose the wrong magnetic order, or give one to a crystal that really has none."], "caution": "Some of these results are doubtful; see the notes after them.", "values": {"formation_energy_eV_per_atom": -2.218, "energy_above_hull_meV_per_atom": 32, "band_gap_eV": 1.64, "gap_is_direct": true, "least_direct_gap_eV": 1.64, "density_g_per_cm3": 3.76, "volume_Å3_per_atom": 7.75, "magnetic_order": "ferromagnetic", "kind_of_order_is_decided_in_this_method": false, "net_moment_μB_per_formula_unit": 1.0, "dimensions_of_bonding": 3, "is_polar": true, "nearest_neighbours_Å": {"Si–O": 1.78, "Co–O": 1.84, "Li–O": 1.97}, "neighbours": {"Li1, Li2 and Li3": "6 O at 1.97 to 2.20 Å [LiO₆ octahedron, uneven bonds, angles 77 to 103°]", "Li4": "6 O (2 at 2.00, 2 at 2.03 and 2 at 2.04 Å) [LiO₆ octahedron, angles 80 to 97°]", "Co": "6 O (2 at 1.84, 2 at 1.90 and 2 at 1.91 Å) [CoO₆ octahedron, angles 79 to 95°]", "Si": "6 O (2 at 1.78, 2 at 1.79 and 2 at 1.80 Å) [SiO₆ octahedron, angles 85 to 94°]", "O1, O2 and O3": "1 Si at 1.78 to 1.80 Å, 1 Co at 1.84 to 1.91 Å and 4 Li at 1.97 to 2.20 Å"}, "shortest_distances_of_other_pairs_Å": {"Li–Li": 2.65, "Li–Si": 2.73, "Li–Co": 2.74, "Co–Si": 2.76}, "lowest_mixture_of_other_formulas": [{"formula": "Li4SiO4", "space_group": "P-1", "share_of_atoms": 0.375, "formation_energy_eV_per_atom": -2.617, "structure_is_from": "the Materials Project"}, {"formula": "LiCoO2", "space_group": "R-3m", "share_of_atoms": 0.333, "formation_energy_eV_per_atom": -1.699, "structure_is_from": "the Materials Project"}, {"formula": "Li2SiO3", "space_group": "Cmc2_1", "share_of_atoms": 0.25, "formation_energy_eV_per_atom": -2.808, "structure_is_from": "the Materials Project"}, {"formula": "O2", "share_of_atoms": 0.042}], "energy_above_that_mixture_meV_per_atom": 32}, "structure": {"cell": {"a": 4.815, "b": 8.271, "c": 4.954, "beta": 109.55}, "sites": [["Li", "2a", 0, 0, 0], ["Li", "2a", 0, 0.3205, 0], ["Li", "2a", 0, 0.647, 0], ["Li", "2b", 0, 0.1558, 0.5], ["Co", "2b", 0, 0.4875, 0.5], ["Si", "2b", 0, 0.8254, 0.5], ["O", "4c", 0.2088, 0.6649, 0.7186], ["O", "4c", 0.2364, 0.8377, 0.285], ["O", "4c", 0.2428, 0.9722, 0.7197]], "relaxed_in": "r²SCAN+U (U = 2.3 eV on Co)", "before_relaxation": {"source": "a calculated one from the Open Quantum Materials Database", "space_group": "C2", "cell": {"a": 4.826, "b": 8.481, "c": 4.938, "beta": 108.71}, "sites": [["Li", "2a", 0, 0, 0], ["Li", "2a", 0, 0.3162, 0], ["Li", "2a", 0, 0.6555, 0], ["Li", "2b", 0, 0.1557, 0.5], ["Co", "2b", 0, 0.4862, 0.5], ["Si", "2b", 0, 0.8196, 0.5], ["O", "4c", 0.2162, 0.6678, 0.7234], ["O", "4c", 0.2254, 0.8332, 0.2773], ["O", "4c", 0.2465, 0.9696, 0.717]]}}, "notes_on_the_results": {"notes": ["Through their 6 O, Li1 to Li3 each share edges with 8 Li, 2 Co and 2 Si, and corners with 2 Li (Li–O–Li 167 to 169°), 2 Co and 2 Si. Through its 6 O, Li4 shares edges with 6 Li, 3 Co and 3 Si, and corners with 6 Li (Li–O–Li 167 to 169°). Through its 6 O, Co shares edges with 9 Li and 3 Si, and corners with 6 Li. Through its 6 O, Si shares edges with 9 Li and 3 Co, and corners with 6 Li.", "The magnetic order is undecided, since the lowest states are too close to rank with confidence.", "The gap depends on the order: in r²SCAN+U and on the same k-points, another state, with opposed spins and no net moment, has a gap that is 0.11 eV wider.", "Occupations of the d shells' natural orbitals, out of 1 for each spin, with U = 2.3 eV on Co: Co, majority 1.00 × 3, 0.54, 0.52 and minority 1.00 × 2, 0.49, 0.36, 0.20.", "The electrons with a U may settle in several states, and this is the lowest that a search found in this cell.", "The band gap is direct, at the zone-boundary point k = (0, 1, 0). Both edges of the gap belong to the minority spin. Here k is in the reciprocal axes of the conventional cell."]}, "run_times": {"relaxation_and_ground_state": ["The learned potential PET-OMat, first guess at the structure, which DFT may not use (12 atoms): 9 s on 4 vCPUs (Intel Xeon).", "r²SCAN+U single point, 21 runs: from 8 s (12 atoms, 96 k-points, light settings) to 45 s (24 atoms, 48 k-points, spin-polarised, light settings) on 4 vCPUs (Intel Xeon), summing to 9.0 min.", "r²SCAN+U single point, 14 runs (spin-polarised): from 8 s (24 atoms, 48 k-points, light settings) to 39 s (24 atoms, 144 k-points, light settings) on 16 vCPUs (Intel Xeon), summing to 5.2 min.", "r²SCAN+U search for the lowest filling of the orbitals, 3 runs (12 atoms, 3×3×3 k-mesh, spin-polarised, light settings): 15 to 86 s each on 4 vCPUs (Intel Xeon), summing to 2.9 min.", "r²SCAN+U relaxation (12 atoms, 96 k-points, spin-polarised, 7 steps): 22 s on 16 vCPUs (Intel Xeon).", "r²SCAN+U single point with band energies, 2 runs (12 atoms, 8×8×8 k-mesh, spin-polarised): 23 s (bands at 5 k-points) and 26 s (bands at 185 k-points) on 16 vCPUs (Intel Xeon).", "Together these used 2.5 vCPU-hours."]}}